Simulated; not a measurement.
{"formula": "CePdSb", "space_group": "P6_3/mmc", "property": "orbital make-up of the electronic states", "method": {"name": "r²SCAN, with Löwdin's projections of the states", "program": "our DFT code", "known_error": "In our tests on 61 crystals, our DFT code and VASP agreed within 0.05 eV on a centre and 1 point on a share nine times in ten, but another choice of orbitals often changes a share by 10 to 60% of itself, and typically moves a centre by 0.1 eV, or by 0.3 for an early metal's d and 0.7 for a metal's p."}, "notes": ["Our DFT code projects the states on free atoms' orbitals, made orthogonal by Löwdin's method, and our own script averages over energy, so counts and shares are approximate.", "A shell's centre is the mean energy of the middle 80% of its filled states, over all its element's atoms, and its marks are the means around their 10% and 90% points. Its count includes its share of the bonds, so a formally empty shell has one too.", "Energies are from the valence-band top, and states are counted down to −12 eV, or −17 for Ce 5d, Sb 5s and Sb 5p. A shell may have gaps between its marks, so its centre is a mean and needn't be a level. Weight in a distant band can pull a mark far out, and the centre too.", "The shares of the highest filled and the lowest empty state are means over any states that are degenerate with them. Those within 0.3 eV can differ, since a flatter band nearby can outweigh that state.", "The rest of the states lies in shells that aren't named, such as most elements' outer s, or in no orbital, as between the atoms. Most metals' empty p shells aren't projected on, so their neighbours' counts and shares take in part of that weight.", "The d shell of Ce is wide enough to take in part of the neighbours' states, so its weight in the filled states can be too high.", "These states are calculated without spin–orbit coupling, which would split Ce 4f and Sb 5p, and could mix or swap the make-up of the band edges.", "The remaining notes are on the crystal's structure and ground state.", "r²SCAN leaves the 4f electron of trivalent Ce at the Fermi level, which can make an insulator a metal. A partly filled 4f shell has several states in r²SCAN, and a calculation can end in one that is up to 0.1 eV per atom above the lowest.", "In our tests on intermetallic compounds and pnictides of trivalent Ce, HSE06 closed so narrow a gap in about half, and widened it in most others. So the gap in r²SCAN can be too wide as well as too narrow, and the crystal may be a metal.", "r²SCAN can choose the wrong magnetic order, or give one to a crystal that really has none."], "caution": "The crystal's structure or ground state is in some doubt; see the notes after the results.", "structure": {"cell": {"a": 4.608, "c": 8.114}, "sites": [["Ce", "2a", 0, 0, 0], ["Pd", "2c", "1/3", "2/3", 0.25], ["Sb", "2d", "1/3", "2/3", 0.75]], "relaxed_in": "r²SCAN", "starting_structure": "a calculated one from the Materials Project"}, "values": {"filled_shells": {"Ce 5d": {"electrons_per_atom": 1.9, "centre_eV": -2.88, "lower_mark_eV": null, "upper_mark_eV": -1.0}, "Ce 4f": {"electrons_per_atom": 1.2, "centre_eV": -0.69, "lower_mark_eV": -1.9, "upper_mark_eV": -0.4}, "Pd 4d": {"electrons_per_atom": 9.4, "centre_eV": -3.42, "lower_mark_eV": -4.7, "upper_mark_eV": -2.0}, "Sb 5s": {"electrons_per_atom": 1.5, "centre_eV": -10.03, "lower_mark_eV": -10.4, "upper_mark_eV": -7.1}, "Sb 5p": {"electrons_per_atom": 3.7, "centre_eV": -3.09, "lower_mark_eV": -5.0, "upper_mark_eV": -1.1}}, "shares_within_0.3_eV_of_the_valence_band_top_percent": {"Ce 4f": 60, "Sb 5p": 19, "Ce 5d": 11, "Pd 4d": 8, "the rest": 2}, "shares_within_0.3_eV_of_the_conduction_band_bottom_percent": {"Ce 5d": 52, "Ce 4f": 31, "Pd 4d": 5, "Sb 5p": 3, "the rest": 9}, "shares_of_the_highest_filled_state_percent": {"Ce 4f": 69, "Sb 5p": 18, "Pd 4d": 9, "the rest": 3}, "shares_of_the_lowest_empty_state_percent": {"Ce 5d": 66, "Pd 4d": 23, "Sb 5p": 3, "Sb 5s": 2, "the rest": 7}}, "ground_state": {"method": "r²SCAN", "program": "our DFT code", "energy_above_hull_meV_per_atom": 0, "magnetic_order": "antiferromagnetic", "kind_of_order_is_decided_in_this_method": false}, "notes_on_the_results": {"notes": ["Part of Ce 5d lies far down, among the s bands, which pull its lower mark down to −7.5 eV, so that isn't given as a value.", "The remaining notes are on the crystal's structure and ground state.", "The magnetic order is undecided, since the lowest states are too close to rank with confidence."]}, "run_times": {"this_property": ["Our DFT code, r²SCAN single point with density of states (12 atoms, 200 k-points, 588-point k-mesh for the density of states, spin-polarised): 76 s on 16 vCPUs (AMD EPYC)."]}}